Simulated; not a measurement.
{"formula": "Ta4MoFe", "space_group": "P4/mmm", "property": "altermagnetism and spin splitting", "method": {"name": "r²SCAN", "program": "dft", "known_error": "Its classing of a given order agreed with a second analysis for all 137 antiferromagnets in our tests, so it is as sure as the calculated order and structure."}, "notes": ["The values leave out spin–orbit coupling.", "The remaining notes are on the crystal's structure and ground state.", "r²SCAN puts the magnetic metals Cr, Fe and Co too low in energy beside many of their compounds, so one that has been made can seem unstable, most of all where that element is among its competing phases.", "r²SCAN can give a metal moments that are too large, or that the real one lacks, and can choose the wrong order."], "structure": {"cell": {"a": 3.176, "c": 9.739}, "sites": [["Ta", "2g", 0, 0, 0.347], ["Ta", "2h", 0.5, 0.5, 0.1638], ["Mo", "1a", 0, 0, 0], ["Fe", "1d", 0.5, 0.5, 0.5]], "relaxed_in": "r²SCAN", "starting_structure": "a calculated one from the Alexandria database"}, "values": {"is_altermagnet": false, "largest_spin_moment_within_a_sphere_μB": 1.64}, "ground_state": {"method": "r²SCAN", "program": "dft", "energy_above_hull_meV_per_atom": 17, "magnetic_order": "antiferromagnetic"}, "notes_on_the_results": {"notes": ["In the calculated order, spins are parallel out to 9.53 Å, and opposed in all of the Fe–Fe pairs at 9.74 Å and in none at 10.04 Å. The real crystal's pattern can be another.", "It isn't an altermagnet, since a translation takes one spin's atoms to the other's, which makes the two spins' bands the same at every k-point. None of the orders that were searched is one."]}}